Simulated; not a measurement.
{"formula": "InAl7N8", "space_group": "Cm", "property": "a dopant's or impurity's charge states, levels and formation energy", "of": {"defect": "Ti on Al's site", "site": ["Al", "4b", 0.3373, 0.2498, 0.1753]}, "series": ["Guests on Al's site in InAl7N8 (Cm)", "Ti on Al's site in different crystals"], "results": {"r²SCAN": {"method": {"name": "r²SCAN supercell at one k-point, searched from several starting structures in PBEsol, corrected for its size, and set against HSE06's band edges, with the energies of the states that are stable or nearly so from a larger supercell of 128 atoms", "program": "VASP 6.6.1 for the supercells and the alignment of the band edges, and our DFT code for the host's permittivities, gap in HSE06 and competing phases, with our own scripts for the search, the relaxations and the size correction", "known_error": "As it's run here, against 45 measured levels of 3d metals on a site (19 in Si or Ge), this method was 0.21 eV off on average, or 17% of the gap (101% at worst), and mostly too high, where guessing mid-gap is 24% off. Any that it didn't find in the gap (8) count as at its edge. That missed our pass mark, since it often mistook the change from one guest to another. As it's run here, 30 levels of 3d metals were 0.19 eV from measured ones on average, or 22% of their mean depth, and mostly too high. Any that it didn't find in the gap (1) count as at its edge. The tests of the method as it's run here weren't blind: the calculation, and our rules for which values count, were refined after results on those cases had been seen, though nothing was fitted to them. With earlier builds and no larger supercell, a blind test passed our mark on 28 levels of Ti to Cu, nearly all in tetrahedral semiconductors, whose depths were 0.18 eV from measured ones on average (21% of the mean depth), though both in gaps of over 3.5 eV were 0.8 eV too high. Formation energies were checked only for 8 interstitial 3d metals in Si, and were 0.43 eV (16%) from measured ones on average, and mostly too low.", "formation_energies": "They are VASP's, all lowered by 0.14 eV, which is our DFT code's difference from it on single points at a charge of +1, each with its own elements. That is because VASP's PAW files here are lighter."}, "values": {"host_band_gap_in_HSE06_eV": 4.53, "stable_charges": [1, 0], "transition_levels": [{"charges": "+1/0", "above_valence_band_eV": 3.6, "below_conduction_band_eV": 0.93}], "formation_energy_with_fermi_level_at_valence_band_top_eV": {"+1": -1.68, "0": 1.92, "-1": 6.7}, "formation_energy_with_fermi_level_in_mid_gap_eV": 0.59, "growth_for_these_energies": {"chemical_potentials_from_elements_at_0_K_eV": {"Ti": -3.77, "Al": -3.06}, "in_equilibrium_with": ["the phases into which the crystal would decompose, in its place", "elemental In", "solid InN from the Materials Project", "solid AlN from the Materials Project", "solid Ti₈N₉ from our own calculations"]}, "unpaired_electrons": {"+1": 0, "0": 1}, "capture_of_a_carrier": {"charge_before": 0, "captures": "hole", "zero_phonon_line_eV": 3.6, "relaxation_energy_eV": 0.78, "mean_phonon_energy_meV": 81, "huang_rhys_factor": 9.6, "classical_barrier_to_nonradiative_capture_eV": 2.54, "emission_peak_if_radiative_eV": 2.82, "emission_width_at_300_K_eV": 0.62}}, "bader_charges": {"method": "Bader's partition of r²SCAN's density in our DFT code, on VASP's structures and spins, in units of e. They are usually much smaller than formal charges.", "by_the_cell's_charge": {"+1": {"guest": 2.06, "atom_that_it_replaces": 2.5, "nearest_neighbours": [{"element": "N", "count": 4, "mean_charge": -2.1, "in_the_perfect_crystal": -2.38}]}, "0": {"guest": 1.79, "atom_that_it_replaces": 2.5, "nearest_neighbours": [{"element": "N", "count": 4, "mean_charge": -2.2, "in_the_perfect_crystal": -2.38}]}}}, "second_code": {"method": "Our DFT code repeated the stable states in r²SCAN as single points on VASP's structures and spins, with its own PAW files and its own energies of the elements. It then searched each for a lower electronic state, with the spin free and the atoms held. The structures, the band edges, any change in a larger supercell and any hydrogen-like estimate are taken from the first calculation, so those aren't checked.", "levels_above_valence_band": {"(+1/0)": {"VASP_eV": 3.6, "dft_eV": 3.61, "difference_as_percent_of_the_gap": 0.2}}, "formation_energy_from_the_elements_in_mid_gap": {"VASP_eV": 0.01, "dft_eV": -0.12}, "search_by_charge": {"+1": "It found no state more than 0.05 eV lower.", "0": "It found no state more than 0.05 eV lower."}}, "g0w0": {"method": "Our DFT code ran G₀W₀ from r²SCAN, without spin–orbit coupling, on the host's own cell, with a k-mesh of 3×3×3, and on the defect's closed shells, with the supercell's 64 sites and one k-point. A closed shell's quasiparticle gives the level with the atoms held, and our own code corrects that for the cell's size, taking its charge as a point. VASP's energy of the relaxation that follows is added where an electron leaves, and subtracted where one arrives. A level that takes several electrons at once is the mean of its steps. These levels weren't converged in the cell's size or checked against measurements, and a d or f level can depend strongly on the functional from which G₀W₀ starts.", "host's_gap_eV": 5.17, "levels": {"(+1/0)": {"r²SCAN's_level_as_percent_of_HSE06's_gap": 79, "G₀W₀'s_level_above_its_valence_band_eV": 3.7, "as_percent_of_its_gap": 72, "steps": [{"from_charge": 1, "to_charge": 0, "G₀W₀'s_level_with_the_atoms_held_eV": 4.39, "r²SCAN's_relaxation_energy_eV": 0.71, "change_in_a_larger_supercell_eV": 0.02}]}}}}, "HSE06": {"method": {"name": "HSE06 supercell at one k-point, with the atoms relaxed from where r²SCAN left them after a search in PBEsol, and corrected for its size, with r²SCAN's changes of energy in a larger supercell of 128 atoms", "program": "Our DFT code, after the semilocal runs in VASP 6.6.1, with our own scripts for the search, the relaxations and the size correction", "known_error": "As it's run here, against 45 measured levels of 3d metals on a site (19 in Si or Ge), this method was 0.18 eV off on average, or 16% of the gap (101% at worst), where guessing mid-gap is 24% off. Any that it didn't find in the gap (7) count as at its edge. That missed our pass mark, since it often mistook the change from one guest to another. As it's run here, 30 levels of 3d metals were 0.18 eV from measured ones on average, or 21% of their mean depth. Any that it didn't find in the gap (5) count as at its edge. The tests of the method as it's run here weren't blind: the calculation, and our rules for which values count, were refined after results on those cases had been seen, though nothing was fitted to them."}, "values": {"host_band_gap_eV": 4.54, "stable_charges": [1, 0], "transition_levels": [{"charges": "+1/0", "above_valence_band_eV": 3.28, "below_conduction_band_eV": 1.26}], "capture_of_a_carrier": {"charge_before": 0, "captures": "hole", "zero_phonon_line_eV": 3.28, "relaxation_energy_eV": 0.81, "mean_phonon_energy_meV": 84, "huang_rhys_factor": 9.6, "classical_barrier_to_nonradiative_capture_eV": 1.89, "emission_peak_if_radiative_eV": 2.47, "emission_width_at_300_K_eV": 0.64}}}, "DD-RSH-CAM": {"method": {"name": "DD-RSH-CAM supercell at one k-point, with the atoms relaxed from where r²SCAN left them after a search in PBEsol, and corrected for its size, with r²SCAN's changes of energy in a larger supercell of 128 atoms", "program": "Our DFT code, after the semilocal runs in VASP 6.6.1, with our own scripts for the search, the relaxations and the size correction", "known_error": "As it's run here, against 42 measured levels of 3d metals on a site (19 in Si or Ge), this method was 0.23 eV off on average, or 19% of the gap (89% at worst), where guessing mid-gap is 24% off. Any that it didn't find in the gap (7) count as at its edge. That missed our pass mark, since it often mistook the change from one guest to another. It gave no value for 3 more. As it's run here, 27 levels of 3d metals were 0.44 eV from measured ones on average, or 51% of their mean depth. We count that as a miss. Any that it didn't find in the gap (7) count as at its edge. It gave no value for 3 more, which may be the harder ones. The tests of the method as it's run here weren't blind: the calculation, and our rules for which values count, were refined after results on those cases had been seen, though nothing was fitted to them."}, "values": {"host_band_gap_eV": 5.22, "stable_charges": [1, 0, -1], "transition_levels": [{"charges": "+1/0", "above_valence_band_eV": 3.57, "below_conduction_band_eV": 1.64}, {"charges": "0/-1", "above_valence_band_eV": 5.19, "below_conduction_band_eV": 0.03}], "capture_of_a_carrier": {"charge_before": 0, "captures": "hole", "zero_phonon_line_eV": 3.57, "relaxation_energy_eV": 0.89, "mean_phonon_energy_meV": 85, "huang_rhys_factor": 10.5, "classical_barrier_to_nonradiative_capture_eV": 2.02, "emission_peak_if_radiative_eV": 2.68, "emission_width_at_300_K_eV": 0.67}}}}, "agreement": "The functionals r²SCAN, HSE06 and DD-RSH-CAM agree that this defect can turn positive (a donor level), but not on whether it can also turn negative (an acceptor level): in r²SCAN and HSE06 it is stable at a charge of +1 and 0; in DD-RSH-CAM at +1, 0 and −1. A level counts here however deep it is, and needn't dope the crystal. The one level that can be compared is (+1/0): r²SCAN, HSE06 and DD-RSH-CAM put it 79%, 72% and 68% of the way up their gaps, and differ by 11% of the gap. These results aren't independent: the hybrids start from r²SCAN's structures and spins, or from each other's, and try no other charge, and r²SCAN takes HSE06's band edges.", "formation_energy_from_the_elements_in_mid_gap": {"about": "The guest comes from its element at 0 K, and any atom that it replaces returns to its own, so no compound limits their chemical potentials. The Fermi level is in the middle of HSE06's gap, and each method has its own lowest charge there. The elements have r²SCAN's structures and magnetic orders in each method, but for weak moments and moves worth under 0.05 eV, and any change that r²SCAN found in a larger supercell is added in each. Unless it's noted otherwise, the r²SCAN and rev-vdW-DF2 values are VASP's, shifted by our DFT code's difference from it on single points in r²SCAN. The HSE06 value comes from the same code and supercells as its levels, with no dispersion forces. The rev-vdW-DF2 value comes from single points in VASP on r²SCAN's structures and spins, at each charge within 0.5 eV of the lowest in r²SCAN. HSE06's and rev-vdW-DF2's formation energies haven't been checked against measurements. HSE06's value rests on elemental Ti, and a hybrid is poorly suited to a metal with partly filled d bands.", "r²SCAN": {"program": "VASP, shifted towards our DFT code", "charge": 1, "energy_eV": -0.12}, "HSE06": {"program": "our DFT code", "charge": 1, "energy_eV": -0.17, "by_charge_with_fermi_level_at_valence_band_top_eV": {"+1": -2.44, "0": 0.84}}, "rev-vdW-DF2": {"program": "VASP, shifted towards our DFT code", "charge": 1, "energy_eV": 0.04}, "agreement": {"on_the_sign": "too near zero to tell", "spread_eV": 0.21, "spread_as_percent_of_the_mean_size": 191}}, "explaining_quantities": {"about": "These are for the first supercell, and the charges that came out stable, except those whose energy is only an estimate. Each functional relaxes from the last one's structure, and stops once it's predicted to gain under 8 meV more (16 in r²SCAN, after its first step), so distances may be a few hundredths of an Å off its own minimum, or still the last one's. One k-point can split bonds that should be equal, by as much as 6% for a soft centre in a narrow gap, and so a splitting of that size doesn't show a real distortion. A guest's move off its site may be false too. Orbitals are Kohn–Sham ones at the supercell's one k-point, which misses the band edges, and count from that functional's own valence-band top with no correction for the cell's charge, so they aren't transition levels. The nearest atoms needn't all be bonded.", "host_band_edges_on_r²SCAN's_structure_with_the_mean_potentials_aligned": {"r²SCAN": {"valence_band_top_eV": 0.0, "conduction_band_bottom_eV": 3.81}, "HSE06": {"valence_band_top_eV": -0.63, "conduction_band_bottom_eV": 3.9}}, "host_static_permittivity_in_r²SCAN_principal_values": [8.3, 8.3, 9.5], "r²SCAN": {"moments_and_shares": "within VASP's atomic spheres", "nearest_atoms_of_the_replaced_atom_Å": {"N": [1.88, 1.89, 1.92, 1.93]}, "by_charge": {"+1": {"nearest_atoms_Å": {"N": [1.92, 1.92, 1.96, 1.97]}, "guest_off_its_site_Å": 0.04, "largest_move_of_a_host_atom_Å": 0.05, "the_cell's_moment_μB": 0, "highest_filled_orbital": {"eV": -0.2, "percent_on_the_guest": 1}, "lowest_empty_orbital": {"eV": 3.27, "percent_on_the_guest": 87}}, "0": {"nearest_atoms_Å": {"N": [1.99, 2.03, 2.04, 2.07]}, "guest_off_its_site_Å": 0.09, "largest_move_of_a_host_atom_Å": 0.15, "the_cell's_moment_μB": 1, "moment_on_the_guest_μB": 0.85, "highest_filled_orbital": {"eV": 3.12, "percent_on_the_guest": 88}, "lowest_empty_orbital": {"eV": 3.89, "percent_on_the_guest": 87}}}}, "HSE06": {"moments_and_shares": "Hirshfeld's and Voronoi's, in our DFT code", "nearest_atoms_of_the_replaced_atom_Å": {"N": [1.88, 1.89, 1.92, 1.93]}, "by_charge": {"+1": {"nearest_atoms_Å": {"N": [1.9, 1.9, 1.94, 1.95]}, "guest_off_its_site_Å": 0.03, "largest_move_of_a_host_atom_Å": 0.04, "the_cell's_moment_μB": 0, "highest_filled_orbital": {"eV": -0.21, "percent_on_the_guest": 0}, "lowest_empty_orbital": {"eV": 4.49, "percent_on_the_guest": 69}}, "0": {"nearest_atoms_Å": {"N": [1.98, 2.02, 2.03, 2.05]}, "guest_off_its_site_Å": 0.08, "largest_move_of_a_host_atom_Å": 0.13, "the_cell's_moment_μB": 1, "moment_on_the_guest_μB": 0.84, "highest_filled_orbital": {"eV": 2.57, "percent_on_the_guest": 73}, "lowest_empty_orbital": {"eV": 5.24, "percent_on_the_guest": 61}}}}, "DD-RSH-CAM": {"moments_and_shares": "Hirshfeld's and Voronoi's, in our DFT code", "nearest_atoms_of_the_replaced_atom_Å": {"N": [1.88, 1.89, 1.92, 1.94]}, "by_charge": {"+1": {"nearest_atoms_Å": {"N": [1.89, 1.9, 1.94, 1.95]}, "guest_off_its_site_Å": 0.03, "largest_move_of_a_host_atom_Å": 0.04, "the_cell's_moment_μB": 0, "highest_filled_orbital": {"eV": -0.21, "percent_on_the_guest": 0}, "lowest_empty_orbital": {"eV": 5.68, "percent_on_the_guest": 65}}, "0": {"nearest_atoms_Å": {"N": [1.98, 2.02, 2.03, 2.05]}, "guest_off_its_site_Å": 0.07, "largest_move_of_a_host_atom_Å": 0.14, "the_cell's_moment_μB": 1, "moment_on_the_guest_μB": 0.86, "highest_filled_orbital": {"eV": 1.87, "percent_on_the_guest": 70}, "lowest_empty_orbital": {"eV": 6.2, "percent_on_the_guest": 7}}, "-1": {"nearest_atoms_Å": {"N": [2.11, 2.13, 2.14, 2.16]}, "guest_off_its_site_Å": 0.13, "largest_move_of_a_host_atom_Å": 0.27, "the_cell's_moment_μB": 2, "moment_on_the_guest_μB": 1.61, "highest_filled_orbital": {"eV": 3.38, "percent_on_the_guest": 75}, "lowest_empty_orbital": {"eV": 6.27, "percent_on_the_guest": 2}}}}}, "structure": {"host": {"relaxed_in": "r²SCAN", "relaxed_by": "our DFT code", "cell": {"a": 10.17, "b": 6.315, "c": 7.464, "beta": 132.77}, "sites": [["In", "2a", 0, 0, 0], ["Al", "2a", 0.0872, 0, 0.6678], ["Al", "2a", 0.5008, 0, 0.0076], ["Al", "2a", 0.5767, 0, 0.6676], ["Al", "4b", 0.2497, 0.2528, 0.5039], ["Al", "4b", 0.3373, 0.2498, 0.1753], ["N", "2a", 0.2086, 0, 0.0022], ["N", "2a", 0.277, 0, 0.6695], ["N", "2a", 0.6919, 0, 0.0059], ["N", "2a", 0.7506, 0, 0.6437], ["N", "4b", 0.0273, 0.2674, 0.1858], ["N", "4b", 0.439, 0.2528, 0.5054]], "starting_structure": "an ordered model of a disordered alloy, made by putting other elements into a structure from the Materials Project or the Crystallography Open Database and relaxing it with the learned potential PET-OMat"}, "defect_in_r²SCAN": {"supercell_vectors_Å": [[-5.07, 6.315, 5.478], [5.07, 6.315, -5.478], [-5.1, 6.315, -5.481]], "the_16_nearest_atoms_from_the_guest_by_charge_Å": {"+1": [["N", 1.91, -0.12, 0.06], ["N", -0.4, -1.61, -0.96], ["N", -0.61, 0.01, 1.86], ["N", -0.6, 1.62, -0.95], ["Al", -2.55, 0.01, 1.82], ["N", -3.15, 0.11, 0.06], ["In", -2.54, -1.6, -0.97], ["Al", 2.58, -0.02, 1.83], ["Al", 0.09, 1.6, 2.73], ["Al", -2.57, 1.59, -0.93], ["Al", 2.56, -1.61, -0.93], ["Al", -0.02, -1.61, 2.73], ["Al", 0.04, 3.19, 0.01], ["In", 2.6, 1.6, -0.98], ["Al", 0.04, -3.2, 0.01], ["Al", -0.03, 1.58, -2.82]], "0": [["N", -0.34, -1.67, -1.03], ["N", 2.02, -0.14, 0.07], ["N", -0.59, 0.06, 1.95], ["N", -0.6, 1.71, -0.99], ["In", -2.45, -1.58, -0.98], ["N", -3.08, 0.13, 0.06], ["Al", -2.48, 0.03, 1.83], ["Al", -2.51, 1.62, -0.94], ["Al", 0.03, -1.57, 2.73], ["Al", 0.14, 1.61, 2.74], ["Al", 0.1, -3.18, 0.0], ["Al", 2.63, -0.02, 1.81], ["Al", 0.08, 3.2, -0.01], ["Al", 2.62, -1.59, -0.93], ["In", 2.62, 1.57, -0.96], ["Al", 0.01, 1.61, -2.8]]}}}, "notes": {"on all the methods": ["Charges from +1 to −3 were calculated, in a supercell of 64 atoms whose images lie 9.8 Å apart. There, at one mean-value k-point, away from Γ, VASP relaxed 110 defect structures with PBEsol, and then, with r²SCAN, the best at each charge that the defect held. A relaxation stops, often at its first step in the second functional, once it is predicted to gain under 4 meV more in the first or 8 meV in the second (16 after its first step), and that gain is counted. One that runs out of steps may have up to 50 meV left. The size correction (after Kumagai and Oba) uses a static permittivity of 8.3 to 9.5 by axis. Of the structures in PBEsol, 12 began from random distortions on the reported site, at charges of +1, 0 and −1. Where PBEsol left other forms near the best there, the lowest few were relaxed in r²SCAN too. Last, three in PBEsol began from the best structure of a nearby charge. That stage found no clearly lower state that is counted. Each of three sites of Al had its own search through the charges. The numbers here are for the site Al5, on which the defect costs least in r²SCAN, to within 0.05 eV, at a charge of 0. Of the five sites that Al has, only three were calculated.", "The levels on the other sites are only for information, and are from r²SCAN's energies in the first supercell, counted from HSE06's valence-band top. On Al4 it costs 0.01 eV less in mid-gap, and has (+1/0) at 3.70 eV. On Al1 it costs 0.05 eV more in mid-gap, and has (+1/0) at 3.53 eV.", "Only the nearest neighbours are listed, so longer bonds may be left out.", "An element's sites are numbered in the order in which the structure lists them.", "Every value leaves out spin–orbit coupling, which in r²SCAN hardly changes the host's gap.", "The host was relaxed with its symmetry kept. On a coarser k-mesh that both codes took, VASP's gap with the supercell's PAW files differs from our DFT code's in HSE06 by −0.011 eV (−0.2%), and in DD-RSH-CAM by −0.041 eV (−0.8%). The conduction-band bottom is set by our DFT code's gap, so depths below it from VASP's cells would change by as much against VASP's own.", "DD-RSH-CAM's share of exact exchange comes from the electronic permittivity in r²SCAN, and wasn't made self-consistent. Fitted to the screening in the random-phase approximation on r²SCAN's bands, its inverse range is 1.43 Å⁻¹.", "The search can still miss a lower structure. In 91 settled defects of a random sample, twelve further random starting structures at each charge that they held lowered the least energy at some Fermi level by over 0.1 eV in 11, in r²SCAN's first supercell. The median of those falls was 0.4 eV (17% of the gap), and the largest 1.9 eV. Counting unstable charges too, 27 of 424 states fell by over 0.1 eV. This record's values include no such further random structures.", "To scale any error here, 0.1 eV is 2.2% of this crystal's gap in HSE06. The tests and other runs of ours that the methods' notes cite mostly used earlier builds of the programs."], "on r²SCAN": ["Aligned by the mean electrostatic potential, HSE06's valence-band top lies 0.63 eV below r²SCAN's, and its conduction-band bottom 0.09 eV above r²SCAN's, whose gap is 3.81 eV with the supercell's settings. Unless it is said below, a deep level stays put while those edges move, so its depth changes by that edge's shift.", "With r²SCAN, VASP also relaxed the states that are stable or nearly so in a larger supercell, of 128 atoms whose images lie 12.0 Å apart, and corrected them likewise. That changed their energies by 0.00 eV at +1, +0.02 eV at 0 and +0.04 eV at −1. The results include those changes, while the structures and the relaxation that follows a capture are the first cell's. Any other charge takes the change of the nearest one that was repeated. Counting from the valence-band top, the first cell alone gave (+1/0) at 3.58 eV.", "No negative state was found to be stable in the gap (though the crossing (0/−1) lies only 0.25 eV inside the conduction band).", "At a charge of +1, it has 4 N at 1.92 to 1.97 Å, where Al had 4 N at 1.88 to 1.93 Å. At a charge of 0, with one unpaired electron and 95% of the atoms' spin on one Ti, it has 4 N at 1.99 to 2.07 Å, where Al had 4 N at 1.88 to 1.93 Å.", "By these energies the crystal can't form from N₂ at 1000 K and 1 bar (−1.03 eV for N), so, of the growths that its competing phases allow, the one that needs the least of that gas is taken, whether or not it is the best. These energies put the crystal 45 meV per atom above its competing phases of other formulas, so it is taken as level with them, which narrows the chemical potentials' range or fixes them.", "At a charge of 0 the defect can capture a hole from the valence-band top, which frees 3.60 eV. The atoms then move, by 1.2 amu^½ Å in mass-weighted distance, and give 0.78 eV to phonons, so the emission peaks at 2.82 eV. Of that relaxation, 0.23 eV is the correction for the cell's size, mostly for the ions' polarisation beyond it. The motion and its forces are only those within the cell. By the forces that set off that motion, the phonons' mean energy is 81 meV, and so the Huang–Rhys factor is 9.6. That makes the band 0.59 eV wide at half its height in the cold, and 0.62 eV at 300 K. The two states' parabolas cross 2.5 eV up, which is the classical barrier to capture without light. Any error in HSE06's gap passes into these energies. Stiff modes rule the phonons' mean energy, so the Huang–Rhys factor is a lower bound. This isn't the light of a transition within Ti's own d or f shells, which wasn't calculated. In our tests of an earlier version of this method in GaN, emission peaks were 0.15 to 0.9 eV too low, or 4 to 26% of its gap.", "Where Ti has a partly filled d or f shell, its levels are less sure, since r²SCAN misplaces such a shell.", "With the Fermi level at the valence-band top, the formation energy is 12.03 eV at a charge of −2 and 17.92 eV at −3. By these runs those charges are never stable, and in a larger cell the defect may not keep them.", "With the Fermi level less than 1.68 eV above the valence-band top its energy is below zero, so it would form until it had pushed the Fermi level back.", "HSE06 often makes so wide a gap too narrow, by a few tenths of an eV or, in the widest, by over 2 eV, so levels may lie further from one edge or both than is given, and one just inside the true gap may be missed. The edges' error also passes into the formation energies of charged states, and of those with a shallow or localised carrier.", "The chemical potentials rest on energies at 0 K in r²SCAN, by our DFT code, of the elements, the host and any competing phases, each relaxed within its symmetry and searched for lower magnetic states in small cells. Those phases were picked from lists of known and predicted crystals by earlier calculations and learned potentials' estimates, so one may have been missed. Unmeasured cells that seem to be only the host with a little of the guest weren't counted.", "The potentials depend on a compound of which our lists have no measured structure. If it isn't really so stable, the defect would usually cost less."], "on HSE06": ["Our DFT code then relaxed the perfect cell and five of the defect's structures in HSE06, on the same lattice. The perfect cell's atoms moved by up to 0.01 Å, which gained 0.01 eV, and the defect's structures were given the same moves beforehand. The valence-band top and the gap of 4.54 eV are HSE06's by our DFT code for the crystal's own cell, whose atoms were relaxed likewise, but on a k-mesh and with its symmetry kept. That widened the gap by 0.01 eV.", "At each structure's end our DFT code searched for a lower electronic state, with the net spin free. The atoms were held in that search, so it can miss a state that is lower only once they have moved. For the states that count it found none more than 0.03 eV lower.", "With r²SCAN, VASP also relaxed the states that are stable or nearly so in a larger supercell, of 128 atoms whose images lie 12.0 Å apart, and corrected them likewise. That changed their energies by 0.00 eV at +1, +0.02 eV at 0 and +0.04 eV at −1. HSE06 wasn't run in that cell, and its energies at those charges are given the same changes. Any other charge takes the change of the nearest one that was repeated.", "As the Fermi level rises through the gap, the defect's charge goes from +1 to 0. (+1/0) lies 3.28 eV above the valence-band top and 1.26 eV below the conduction-band bottom. No negative state was found to be stable in the gap (though the crossing (0/−1) lies only 0.16 eV inside the conduction band).", "Counting from the valence-band top, the study from r²SCAN's energies, in HSE06's gap of 4.53 eV on r²SCAN's structure, has (+1/0) at 3.60 eV.", "At a charge of +1, it has 4 N at 1.90 to 1.95 Å, where Al had 4 N at 1.89 to 1.93 Å. At a charge of 0, with one unpaired electron and 84% of the atoms' spin on one Ti, it has 4 N at 1.98 to 2.05 Å, where Al had 4 N at 1.89 to 1.93 Å.", "The defect's own relaxation in HSE06 gained 0.02 eV at +1, 0.01 eV at 0, 0.10 eV at −1, 0.03 eV at −2 and 0.03 eV at −3.", "At a charge of 0 the defect can capture a hole from the valence-band top, which frees 3.28 eV. The atoms then move, by 1.1 amu^½ Å in mass-weighted distance, and give 0.81 eV to phonons, so the emission peaks at 2.47 eV. Of that relaxation, 0.24 eV is the correction for the cell's size, mostly for the ions' polarisation beyond it. The motion and its forces are only those within the cell. By the forces that set off that motion, the phonons' mean energy is 84 meV, and so the Huang–Rhys factor is 9.6. That makes the band 0.61 eV wide at half its height in the cold, and 0.64 eV at 300 K. The two states' parabolas cross 1.9 eV up, which is the classical barrier to capture without light. Any error in HSE06's gap passes into these energies. Stiff modes rule the phonons' mean energy, so the Huang–Rhys factor is a lower bound. This isn't the light of a transition within Ti's own d or f shells, which wasn't calculated. This hybrid's light, as it's calculated here, wasn't checked against measurement.", "Where Ti has a partly filled d or f shell, its levels are less sure, since its starting structures and spins come from semilocal functionals, and a hybrid too can misplace such a shell.", "HSE06 often makes so wide a gap too narrow, by a few tenths of an eV or, in the widest, by over 2 eV, so levels may lie further from one edge or both than is given, and one just inside the true gap may be missed."], "on DD-RSH-CAM": ["Our DFT code then relaxed the perfect cell and six of the defect's structures in DD-RSH-CAM, on the same lattice. The perfect cell's atoms moved by up to 0.01 Å, which gained 0.01 eV, and the defect's structures were given the same moves beforehand. The valence-band top and the gap of 5.22 eV are DD-RSH-CAM's by our DFT code for the crystal's own cell, whose atoms were relaxed likewise, but on a k-mesh and with its symmetry kept. That widened the gap by 0.01 eV. DD-RSH-CAM's share of exact exchange falls from 100% at short range to 22% at long range, which is the inverse of the crystal's electronic permittivity, and is half way between at 0.3 Å.", "At each structure's end our DFT code searched for a lower electronic state, with the net spin free. The atoms were held in that search, so it can miss a state that is lower only once they have moved. For the states that count it found none more than 0.03 eV lower.", "With r²SCAN, VASP also relaxed the states that are stable or nearly so in a larger supercell, of 128 atoms whose images lie 12.0 Å apart, and corrected them likewise. That changed their energies by 0.00 eV at +1, +0.02 eV at 0 and +0.04 eV at −1. DD-RSH-CAM wasn't run in that cell, and its energies at those charges are given the same changes. Any other charge takes the change of the nearest one that was repeated.", "As the Fermi level rises through the gap, the defect's charge goes from +1 to 0, then −1. (+1/0) lies 3.57 eV above the valence-band top and 1.64 eV below the conduction-band bottom. (0/−1) lies 5.19 eV above the valence-band top and 0.03 eV below the conduction-band bottom.", "Counting from the valence-band top, the study from r²SCAN's energies, in HSE06's gap of 4.5 eV, has (+1/0) at 3.60 eV. That puts (+1/0) 0.93 eV below HSE06's conduction-band bottom.", "At a charge of +1, it has 4 N at 1.89 to 1.95 Å, where Al had 4 N at 1.88 to 1.94 Å. At a charge of 0, with one unpaired electron and 86% of the atoms' spin on one Ti, it has 4 N at 1.98 to 2.05 Å, where Al had 4 N at 1.88 to 1.94 Å. At a charge of −1, with two unpaired electrons and 80% of the atoms' spin on one Ti, it has 4 N at 2.11 to 2.16 Å, where Al had 4 N at 1.88 to 1.94 Å.", "The defect's own relaxation in DD-RSH-CAM gained 0.03 eV at +1, 0.01 eV at 0, 0.19 eV at −1, 0.04 eV at −2 and 0.10 eV at −3.", "At a charge of 0 the defect can capture a hole from the valence-band top, which frees 3.57 eV. The atoms then move, by 1.1 amu^½ Å in mass-weighted distance, and give 0.89 eV to phonons, so the emission peaks at 2.68 eV. Of that relaxation, 0.24 eV is the correction for the cell's size, mostly for the ions' polarisation beyond it. The motion and its forces are only those within the cell. By the forces that set off that motion, the phonons' mean energy is 85 meV, and so the Huang–Rhys factor is 10. That makes the band 0.65 eV wide at half its height in the cold, and 0.67 eV at 300 K. The two states' parabolas cross 2.0 eV up, which is the classical barrier to capture without light. Any error in DD-RSH-CAM's gap passes into these energies. Stiff modes rule the phonons' mean energy, so the Huang–Rhys factor is a lower bound. This isn't the light of a transition within Ti's own d or f shells, which wasn't calculated. This hybrid's light, as it's calculated here, wasn't checked against measurement.", "Where Ti has a partly filled d or f shell, its levels are less sure, since its starting structures and spins come from semilocal functionals, and a hybrid too can misplace such a shell.", "The level (0/−1) lies so near the conduction-band bottom that the charge −1 may not be stable."]}, "run_times": ["HSE06 single point, with a search for lower states, in our DFT code, 2 runs (64 atoms): 50 to 89 s each on 8 vCPUs (AMD EPYC).", "HSE06 relaxation, with a search for lower states, in our DFT code, 6 runs (64 atoms): 68 to 1,180 s each on 8 vCPUs (AMD EPYC, Intel Xeon).", "HSE06 band edges of the host in our DFT code (16 atoms): 20 s on 16 vCPUs (AMD EPYC).", "HSE06 relaxation of the host's own cell in our DFT code (16 atoms): 82 s on 8 vCPUs (Intel Xeon).", "HSE06 band edges of the host in our DFT code (16 atoms): 69 s on 8 vCPUs (Intel Xeon).", "DD-RSH-CAM single point, with a search for lower states, in our DFT code, 2 runs (64 atoms): 65 to 201 s each on 8 vCPUs (AMD EPYC).", "DD-RSH-CAM relaxation, with a search for lower states, in our DFT code, 7 runs (64 atoms): 85 to 1,545 s each on 8 vCPUs (AMD EPYC, Intel Xeon).", "DD-RSH-CAM band edges of the host in our DFT code (16 atoms): 29 s on 16 vCPUs (AMD EPYC).", "DD-RSH-CAM relaxation of the host's own cell in our DFT code (16 atoms): 123 s on 8 vCPUs (Intel Xeon).", "DD-RSH-CAM band edges of the host in our DFT code (16 atoms): 55 s on 8 vCPUs (Intel Xeon).", "HSE06 single point of a reference in our DFT code, 2 runs (1 to 2 atoms): 12 to 49 s each on 8 vCPUs (AMD EPYC, Intel Xeon).", "r²SCAN single point, with a search for lower states, in our DFT code, 3 runs (64 atoms): 17 to 77 s each on 8 vCPUs (AMD EPYC, Intel Xeon).", "r²SCAN single point of a reference in our DFT code, 2 runs (1 to 2 atoms): 3 to 10 s each on 8 vCPUs (AMD EPYC).", "G₀W₀ of the host in our DFT code (16 atoms): 14 s on 16 vCPUs (AMD EPYC).", "G₀W₀ of a doped supercell in our DFT code (64 atoms): 29 s on 16 vCPUs (Intel Xeon)."]}